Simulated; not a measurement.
{"formula": "La2Mg3Ag", "space_group": "Pmm2", "property": "optical response and colour of a metal", "method": {"name": "r²SCAN", "program": "dft", "known_error": "In our tests on 21 metals, its reflectance near 633 nm missed the measured one by 4 percentage points in the median, but by 19 to 28 in copper, TiN and AuAl₂, and in an earlier test by 38 in VN."}, "notes": ["The spectrum is that of independent particles, without local fields or spin–orbit coupling. The free electrons' damping isn't calculated, but taken as 0.1 eV. The transitions between bands are smeared by 0.1 eV, and their lifetimes, which would smooth peaks and dips, are left out.", "A reflectance is a flat surface's at normal incidence, and the colour is that of its mirror reflection in daylight. They and ε are means over polarisations. The film is free-standing and has that mean ε, and the sunlight is AM1.5G. The sphere is far smaller than the wavelength, and a value for a range is a mean over photon energy.", "r²SCAN misplaces the f levels of La, so the transitions from or to them are unreliable.", "The lowest plasmon is taken as the first energy at which ε₁ rises through zero with an ε₂ under 2, or under 5 if that zero is sharp. The strongest peak of energy loss can lie far higher. Over 8 eV ε₁ often grazes zero, so the plasmon can be many eV wide, and another zero could have counted. Its energy hasn't been tested against measurement."], "values": {"unscreened_plasma_energy_of_free_electrons_eV": 2.97, "least_unscreened_plasma_energy_over_polarisations_eV": 2.3, "polarisation_of_plasmon_and_onset": "along a", "lowest_plasmon_eV": 11.02, "interband_onset_eV": null, "reflectance_percent": {"450 nm": 57, "550 nm": 69, "633 nm": 68, "650 nm": 67}, "permittivity_at_633_nm": {"ε1": -14, "ε2": 18}, "interband_ε2": {"0.5 eV": 77, "0.75 eV": 71, "1 eV": 50, "1.25 eV": 35, "1.5 eV": 31, "2 eV": 17, "3 eV": 7.7, "5 eV": 4.9}, "plasmonic_quality_−ε1/ε2_at_633_nm": 0.8, "colour_CIELAB": {"L*": 86, "a*": -2, "b*": 8, "C*": 9}, "sunlight_absorbed_by_an_opaque_piece_percent": 33, "daylight_through_a_10_nm_film_percent": 30, "width_of_hyperbolic_range_eV": 0.0, "absorption_of_a_small_sphere_in_water_um2_per_um3": {"400 to 700 nm": 23, "700 to 1350 nm": 4.6}, "mean_interband_ε2_from_800_to_2500_nm": 52}, "structure": {"cell": {"a": 3.423, "b": 5.234, "c": 9.06}, "sites": [["La", "1a", 0, 0, 0], ["La", "1b", 0, 0.5, 0.4728], ["Mg", "1c", 0.5, 0, 0.3196], ["Mg", "1c", 0.5, 0, 0.656], ["Mg", "1d", 0.5, 0.5, 0.8238], ["Ag", "1d", 0.5, 0.5, 0.1511]], "relaxed_in": "r²SCAN", "starting_structure": "a calculated one from the Alexandria database"}, "ground_state": {"method": "r²SCAN", "program": "dft", "energy_above_hull_meV_per_atom": 64, "magnetic_order": "none"}, "notes_on_the_results": {"notes": ["The free electrons' plasma energy is 2.97 eV (3.9 along a, 2.5 along b and 2.3 along c). The plasmon is given for light polarised along a, where the crystal conducts best. That polarisation's ε₁ first rises through zero at 0.59 eV, but with an ε₂ of 77 that is too damped to count as a plasmon. The lowest zero that is sharp, or has little loss, is the plasmon at 11.02 eV.", "For light polarised along a, the ε₂ of the transitions between bands is already over 1 at 0.3 eV, the lowest energy that is looked at, so no onset is given. A clear window, in which it stays under 1 just above the plasmon, is looked for only where the plasmon lies under 5 eV.", "At 633 nm, by axis, ε is −28 + 20i along a, −6.6 + 17i along b and −8.4 + 17i along c. Depending on the polarisation, it reflects 82% along a, 60% along b and 63% along c, a contrast of 22 points.", "The absorption of a small sphere of it in water has no strong, clear peak between 0.5 and 5 eV, but rises to 95 μm² per μm³ by 5 eV. The sphere's plasmon needs ε₁ near −3.5 and a small ε₂.", "From 0.3 eV, the lowest energy that is looked at, to 0.58 eV, ε₁ is negative for one polarisation and positive for another, and that is the widest of several such stretches. But to count as hyperbolic it has to be larger in size than ε₂ in both, and no such range is 0.05 eV wide. Within that stretch it comes nearest at 0.45 eV, where ε is −19 + 85i along a, 19 + 83i along b and 2.3 + 93i along c."]}, "run_times": {"this_property": ["r²SCAN single point with independent-particle optics (6 atoms, 392 k-points, 196-point k-mesh for the optics, 107 bands, k·p interpolation between the k-points): 89 s on 4 vCPUs (AMD EPYC)."]}}